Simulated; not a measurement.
{"formula": "SrZn2As2", "space_group": "P-3m1", "property": "point defect", "of": {"defect": "Li on Sr's site"}, "method": {"name": "DD-RSH-CAM supercell at one k-point, with the atoms held where r²SCAN left them after a search in PBEsol, and corrected for its size", "program": "VASP 6.6.1, with our DFT code for the band gap and the permittivities, and pydefect 0.10.1 for the correction", "known_error": "Four deep acceptors' levels were 0.4 to 1.2 eV deeper than measured."}, "notes": ["Charges from +1 to −1 were calculated, in a supercell of 50 atoms whose images lie 10.3 Å apart. There, at one mean-value k-point, away from Γ, VASP relaxed nine defect structures with PBEsol, and then, with r²SCAN, the best at each charge that the defect held. A relaxation stops, often at its first step in the second functional, once it is predicted to gain under 4 meV more in the first or 8 meV in the second, and that gain is counted. One that runs out of steps may have up to 50 meV left. The size correction (after Kumagai and Oba) uses a static permittivity of 17 to 20 by axis.", "Only the nearest neighbours are listed, so longer bonds may be left out.", "A shallow level's depth isn't the hybrid's own, since the model takes its mass and permittivity from the study in r²SCAN."], "caution": "Some of these results are doubtful; see the notes after them.", "structure": {"cell": {"a": 4.214, "c": 7.271}, "sites": [["Sr", "1a", 0, 0, 0], ["Zn", "2d", "1/3", "2/3", 0.3713], ["As", "2d", "1/3", "2/3", 0.7278]], "relaxed_in": "r²SCAN", "starting_structure": "a calculated one from the Materials Project"}, "values": {"host_band_gap_eV": 1.32, "stable_charges": [0, -1], "transition_levels": [{"charges": "0/-1", "above_valence_band_eV": 0.01, "below_conduction_band_eV": 1.31, "kind": "shallow acceptor"}]}, "ground_state": {"method": "r²SCAN", "program": "our DFT code", "energy_above_hull_meV_per_atom": 0, "magnetic_order": "none"}, "notes_on_the_results": {"notes": ["VASP then ran DD-RSH-CAM on two of the defect's structures and on the perfect cell, with the atoms held. Those are the states that were stable in r²SCAN or might become so, and the hybrid hasn't tested any other charge. The valence-band top is the perfect cell's highest level, moved by r²SCAN's step from its k-point to the true top, and the gap of 1.3 eV is DD-RSH-CAM's by our DFT code. DD-RSH-CAM's share of exact exchange falls from 100% at short range to 9% at long range, which is the inverse of the crystal's electronic permittivity, and is half way between at 0.4 Å.", "As the Fermi level rises through the gap, the defect's charge goes from 0 to −1. (0/−1) is shallow: no deeper state of its hole was found, and a hydrogen-like model with a calculated band mass of 0.37 free-electron masses binds it by roughly 0.015 eV. No positive state was found to be stable in the gap.", "Counting from the valence-band top, the study from r²SCAN's energies, in HSE06's gap of 1.1 eV, has (0/−1) shallow, about 0.015 eV from the valence-band top by a hydrogen-like model.", "At a charge of −1, it has 6 As at 3.05 to 3.13 Å and 6 Zn at 3.60 to 3.65 Å, where Sr had 6 As at 3.14 Å and 6 Zn at 3.63 Å.", "In DD-RSH-CAM some of the charge is in a band at a charge of 0, so that state is left out.", "These further numbers aren't settled. A state at a charge of 0 isn't counted, since some of the charge is in a band. If it is counted, then by DD-RSH-CAM's own states, at 0 and −1, (0/−1) lies 0.13 eV inside the valence band. The energy of so spread a hole depends on the cell. At its one k-point, the perfect crystal's highest filled level lies 0.44 eV below the valence-band top, and the hole gains up to 0.17 eV by exchange with itself.", "The remaining notes are on the crystal's structure and ground state.", "Learned potentials relaxed some other structures of this formula and put them higher, and DFT didn't calculate them, so one may still be lower.", "At its size, the gap in r²SCAN is typically 20 to 40% too narrow, by our tests, and can be under half the real one."]}, "run_times": {"this_property": ["Our DFT code, r²SCAN DFPT permittivity and Born charges with their ground state (5 atoms, 375 k-points, further k-points of its own for the field's response): 34 s on 16 vCPUs (AMD EPYC).", "Our DFT code, RPA@r²SCAN dielectric matrix at one q-point with its ground state (5 atoms, 9 k-points, 1,004 empty bands, 150 eV screening cutoff): 9 s on 16 vCPUs (Intel Xeon).", "Our DFT code, DD-RSH-CAM single point (5 atoms, 196 k-points): 31 s on 16 vCPUs (Intel Xeon).", "Our DFT code, DD-RSH-CAM's screened stand-in single point with band energies (5 atoms, 196 k-points, bands at 2 k-points): 36 s on 16 vCPUs (Intel Xeon).", "Our DFT code, r²SCAN single point (5 atoms, 144 k-points): 5 s on 4 vCPUs (Intel Xeon 6975P-C).", "Our DFT code, HSE06 single point with band energies (5 atoms, 196 k-points, bands at 2 k-points): 94 s on 16 vCPUs (AMD EPYC 7R43).", "Our DFT code, r²SCAN single point with band energies (5 atoms, 196 k-points, bands at 4 k-points): 3 s on 4 vCPUs (Intel Xeon 6975P-C).", "Our DFT code, r²SCAN DFPT Γ-point phonons, permittivity and Born charges with their ground state (5 atoms, 375 k-points, further k-points of its own for the field's response): 43 s on 16 vCPUs (AMD EPYC).", "pydefect, finite-size charge corrections, 9 runs: 2 to 4 s each on 4 vCPUs, summing to 30 s.", "Its runs, timed or not, include those on the perfect crystal, and the semilocal search for the defect's structures."]}}